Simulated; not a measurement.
{"material": "Ge₀.₉₆₈₇₅Sn₀.₀₃₁₂₅/Si₀.₁₂₅Ge₀.₈₇₅ on Ge(001)", "family": "junctions of silicon, germanium and tin", "design": {"substrate": "Ge", "face": "001", "first": "Ge0.96875Sn0.03125", "second": "Si0.125Ge0.875"}, "junction": "Ge₀.₉₆₈₇₅Sn₀.₀₃₁₂₅/Si₀.₁₂₅Ge₀.₈₇₅ on Ge(001)", "substrate": "Ge", "face": "001", "method": "VASP. Each layer is strained to the substrate's lattice and relaxed in r²SCAN+rVV10. Its band edges are HSE06's, plus the shift that spin–orbit coupling gives the valence edge in r²SCAN. A superlattice of the two, relaxed in r²SCAN, lines them up. An alloy's conduction edge is the centre of its lowest unfolded valley. Its valence edge comes from the centre of its cell's three top levels, split again by the standard three-band formula, with its parents' calculated splitting under this strain and the cell's own strength of spin–orbit coupling.", "check_against_measurements": {"summary": "Against 19 measured junctions on (001), the barrier for holes missed by 0.10 eV on average, which passed narrowly. Most were measured by only one laboratory each, 17 have pure silicon as one side, and only three differ in tin, by up to 10%. The four barriers for electrons all join silicon to alloys with at most 35% germanium, so those in germanium-rich or tin alloys are unchecked, as are junctions of germanium with its tin alloys, the (110) face and the gaps.", "properties": {"barrier for holes": {"bar": "met", "least_change_taken_as_resolved": "0.2 eV"}, "barrier for electrons": {"bar": "missed, with only four measured junctions against the six needed, though those were 0.05 eV off on average", "least_change_taken_as_resolved": "0.2 eV"}}}, "limits": "The atoms are at rest and the interfaces abrupt. Each layer is taken as coherent and uniform, whether or not it could be grown so. This method's gaps are mostly too small, by up to about 0.3 eV in cubic III–V compounds, 0.5 in cubic II–VI ones and 0.9 in ZnO, so it can close a narrow gap that is really open. Against the centre of the top levels in cells of 256 atoms, in r²SCAN without spin–orbit coupling, an alloy's valence edge was mostly within 0.04 eV, but up to 0.12 too low in alloys of very unlike anions, whose highest, partly localised level lay up to 0.18 above it. The small cell also mixes the valleys, so the conduction edge can lie 0.3 eV above the cell's lowest level, and is then uncertain by about 0.1.", "definition": "A barrier is the step in energy that a carrier meets in passing from the first layer into the second, as the mean of the superlattice's two interfaces. For electrons it is the second layer's conduction edge less the first's, and for holes the first layer's valence edge less the second's.", "barriers_eV": {"HSE06": {"electrons": 0.051, "holes": 0.113}, "HSE06 with spin–orbit coupling": {"electrons": 0.051, "holes": 0.147}}, "alignment_as_calculated": "of type I, with both carriers in the first layer, though its smaller barrier is near enough to zero for the method's error to change the type", "first_layer": {"material": "Ge0.96875Sn0.03125", "cell": "one special quasirandom structure of 32 atoms", "unstrained_a_by_Vegards_law_A": 5.678, "mean_strain_in_plane_percent": -0.49, "strain_along_growth_axis_percent": 0.44, "mean_tensile_stress_in_plane_GPa": -0.8, "mean_bond_lengths_A": {"Ge–Ge": 2.447, "Ge–Sn": 2.568}, "band_gap_eV": {"HSE06": 0.716, "HSE06 with spin–orbit coupling": 0.614}, "HSE06_valleys_above_conduction_edge_eV": {"L": [0.0, 0.0, 0.0, 0.0], "Γ": [0.02], "Δ": [0.24, 0.24, 0.32], "X": [0.41, 0.41, 0.48]}, "splitting_of_top_two_valence_bands_from_its_parents_under_this_strain_eV": 0.046, "small_cells_own_highest_level_above_the_valence_edge_eV": 0.006, "structure_before_relaxing": {"cell_A": [[7.99, 0.0, 0.0], [0.0, 7.99, 0.0], [0.0, 0.0, 11.409]], "symbols": ["Ge", "Ge", "Ge", "Ge", "Ge", "Ge", "Ge", "Ge", "Ge", "Ge", "Ge", "Ge", "Ge", "Ge", "Ge", "Ge", "Ge", "Ge", "Ge", "Ge", "Ge", "Ge", "Ge", "Ge", "Ge", "Ge", "Ge", "Ge", "Ge", "Sn", "Ge", "Ge"], "positions_A": [[0.0, 0.0, 0.713], [1.998, 0.0, 2.139], [1.998, 1.998, 3.565], [0.0, 1.998, 4.991], [0.0, 0.0, 6.418], [1.998, 0.0, 7.844], [1.998, 1.998, 9.27], [0.0, 1.998, 10.696], [0.0, 3.995, 0.713], [1.998, 3.995, 2.139], [1.998, 5.993, 3.565], [0.0, 5.993, 4.991], [0.0, 3.995, 6.418], [1.998, 3.995, 7.844], [1.998, 5.993, 9.27], [0.0, 5.993, 10.696], [3.995, 0.0, 0.713], [5.993, 0.0, 2.139], [5.993, 1.998, 3.565], [3.995, 1.998, 4.991], [3.995, 0.0, 6.418], [5.993, 0.0, 7.844], [5.993, 1.998, 9.27], [3.995, 1.998, 10.696], [3.995, 3.995, 0.713], [5.993, 3.995, 2.139], [5.993, 5.993, 3.565], [3.995, 5.993, 4.991], [3.995, 3.995, 6.418], [5.993, 3.995, 7.844], [5.993, 5.993, 9.27], [3.995, 5.993, 10.696]]}, "structure_after_relaxing": {"cell_A": [[7.99, 0.0, 0.0], [0.0, 7.99, 0.0], [0.0, 0.0, 11.406]], "symbols": ["Ge", "Ge", "Ge", "Ge", "Ge", "Ge", "Ge", "Ge", "Ge", "Ge", "Ge", "Ge", "Ge", "Ge", "Ge", "Ge", "Ge", "Ge", "Ge", "Ge", "Ge", "Ge", "Ge", "Ge", "Ge", "Ge", "Ge", "Ge", "Ge", "Sn", "Ge", "Ge"], "positions_A": [[0.017, 0.0, 0.736], [1.998, -0.0, 2.139], [1.998, 1.981, 3.542], [0.016, 1.981, 4.967], [0.001, 0.0, 6.42], [1.998, 0.0, 7.842], [1.998, 1.997, 9.264], [0.016, 1.981, 10.717], [0.0, 3.995, 0.714], [1.998, 3.995, 2.138], [1.998, 6.009, 3.542], [0.016, 6.009, 4.967], [0.085, 3.995, 6.338], [1.998, 3.995, 7.833], [1.998, 5.993, 9.264], [0.016, 6.009, 10.717], [3.978, -0.0, 0.735], [5.993, 0.0, 2.139], [5.993, 1.997, 3.564], [3.979, 1.981, 4.967], [3.995, 0.0, 6.42], [5.993, -0.0, 7.851], [5.993, 1.913, 9.345], [3.979, 1.981, 10.717], [3.995, 3.995, 0.714], [5.993, 3.995, 2.139], [5.993, 5.993, 3.564], [3.979, 6.009, 4.967], [3.911, 3.995, 6.338], [5.993, 3.995, 7.842], [5.993, 6.077, 9.345], [3.979, 6.009, 10.717]]}}, "second_layer": {"material": "Si0.125Ge0.875", "cell": "one special quasirandom structure of 32 atoms", "unstrained_a_by_Vegards_law_A": 5.623, "mean_strain_in_plane_percent": 0.48, "strain_along_growth_axis_percent": -0.44, "mean_tensile_stress_in_plane_GPa": 0.8, "mean_bond_lengths_A": {"Ge–Ge": 2.449, "Si–Ge": 2.41, "Si–Si": 2.374}, "band_gap_eV": {"HSE06": 0.88, "HSE06 with spin–orbit coupling": 0.811}, "HSE06_valleys_above_conduction_edge_eV": {"L": [0.02, 0.0, 0.01, 0.01], "Δ": [0.16, 0.15, 0.05], "X": [0.3, 0.26, 0.2], "Γ": [0.28]}, "splitting_of_top_two_valence_bands_from_its_parents_under_this_strain_eV": 0.045, "small_cells_own_highest_level_above_the_valence_edge_eV": 0.003, "structure_before_relaxing": {"cell_A": [[7.99, 0.0, 0.0], [0.0, 7.99, 0.0], [0.0, 0.0, 11.195]], "symbols": ["Si", "Si", "Ge", "Ge", "Ge", "Ge", "Ge", "Ge", "Ge", "Ge", "Ge", "Ge", "Ge", "Ge", "Ge", "Ge", "Ge", "Ge", "Ge", "Si", "Ge", "Ge", "Ge", "Si", "Ge", "Ge", "Ge", "Ge", "Ge", "Ge", "Ge", "Ge"], "positions_A": [[0.0, 0.0, 0.7], [1.998, 0.0, 2.099], [1.998, 1.998, 3.499], [0.0, 1.998, 4.898], [0.0, 0.0, 6.297], [1.998, 0.0, 7.697], [1.998, 1.998, 9.096], [0.0, 1.998, 10.496], [0.0, 3.995, 0.7], [1.998, 3.995, 2.099], [1.998, 5.993, 3.499], [0.0, 5.993, 4.898], [0.0, 3.995, 6.297], [1.998, 3.995, 7.697], [1.998, 5.993, 9.096], [0.0, 5.993, 10.496], [3.995, 0.0, 0.7], [5.993, 0.0, 2.099], [5.993, 1.998, 3.499], [3.995, 1.998, 4.898], [3.995, 0.0, 6.297], [5.993, 0.0, 7.697], [5.993, 1.998, 9.096], [3.995, 1.998, 10.496], [3.995, 3.995, 0.7], [5.993, 3.995, 2.099], [5.993, 5.993, 3.499], [3.995, 5.993, 4.898], [3.995, 3.995, 6.297], [5.993, 3.995, 7.697], [5.993, 5.993, 9.096], [3.995, 5.993, 10.496]]}, "structure_after_relaxing": {"cell_A": [[7.99, 0.0, 0.0], [0.0, 7.99, 0.0], [0.0, 0.0, 11.196]], "symbols": ["Si", "Si", "Ge", "Ge", "Ge", "Ge", "Ge", "Ge", "Ge", "Ge", "Ge", "Ge", "Ge", "Ge", "Ge", "Ge", "Ge", "Ge", "Ge", "Si", "Ge", "Ge", "Ge", "Si", "Ge", "Ge", "Ge", "Ge", "Ge", "Ge", "Ge", "Ge"], "positions_A": [[0.027, 0.006, 0.728], [1.979, 0.009, 2.077], [2.021, 1.966, 3.492], [0.004, 1.994, 4.892], [-0.0, 0.005, 6.305], [2.007, 0.009, 7.698], [2.022, 1.993, 9.127], [0.005, 1.966, 10.526], [0.0, 3.99, 0.707], [2.006, 3.987, 2.099], [1.997, 6.024, 3.462], [0.004, 5.997, 4.892], [0.004, 3.99, 6.299], [2.002, 3.986, 7.704], [1.999, 5.996, 9.097], [0.006, 6.024, 10.526], [3.968, 0.027, 0.7], [6.013, 0.009, 2.076], [5.969, 1.992, 3.516], [3.99, 1.989, 4.885], [3.995, 0.028, 6.274], [5.983, 0.009, 7.698], [5.97, 1.988, 9.133], [3.992, 1.992, 10.504], [3.994, 3.968, 0.676], [5.984, 3.986, 2.1], [5.992, 5.998, 3.486], [3.99, 6.002, 4.884], [3.99, 3.968, 6.268], [5.987, 3.986, 7.704], [5.993, 6.001, 9.103], [3.992, 5.998, 10.503]]}}, "superlattice_before_relaxing": {"cell_A": [[7.99, 0.0, 0.0], [0.0, 7.99, 0.0], [0.0, 0.0, 33.904]], "symbols": ["Ge", "Ge", "Ge", "Ge", "Ge", "Ge", "Ge", "Ge", "Ge", "Ge", "Ge", "Ge", "Ge", "Ge", "Ge", "Ge", "Ge", "Ge", "Ge", "Ge", "Ge", "Ge", "Ge", "Ge", "Ge", "Ge", "Ge", "Ge", "Ge", "Sn", "Ge", "Ge", "Ge", "Ge", "Ge", "Ge", "Ge", "Ge", "Ge", "Ge", "Ge", "Ge", "Ge", "Ge", "Ge", "Ge", "Ge", "Ge", "Si", "Si", "Ge", "Ge", "Ge", "Ge", "Ge", "Ge", "Ge", "Ge", "Ge", "Ge", "Ge", "Ge", "Ge", "Ge", "Ge", "Ge", "Ge", "Si", "Ge", "Ge", "Ge", "Si", "Ge", "Ge", "Ge", "Ge", "Ge", "Ge", "Ge", "Ge", "Si", "Si", "Ge", "Ge", "Ge", "Ge", "Ge", "Ge", "Ge", "Ge", "Ge", "Si", "Ge", "Ge", "Ge", "Ge"], "positions_A": [[0.017, 0.0, 0.736], [1.998, 0.0, 2.139], [1.998, 1.981, 3.542], [0.016, 1.981, 4.967], [0.001, 0.0, 6.42], [1.998, 0.0, 7.842], [1.998, 1.997, 9.264], [0.016, 1.981, 10.717], [0.0, 3.995, 0.714], [1.998, 3.995, 2.138], [1.998, 6.009, 3.542], [0.016, 6.009, 4.967], [0.085, 3.995, 6.338], [1.998, 3.995, 7.833], [1.998, 5.993, 9.264], [0.016, 6.009, 10.717], [3.978, 0.0, 0.735], [5.993, 0.0, 2.139], [5.993, 1.997, 3.564], [3.979, 1.981, 4.967], [3.995, 0.0, 6.42], [5.993, 7.99, 7.851], [5.993, 1.913, 9.345], [3.979, 1.981, 10.717], [3.995, 3.995, 0.714], [5.993, 3.995, 2.139], [5.993, 5.993, 3.564], [3.979, 6.009, 4.967], [3.911, 3.995, 6.338], [5.993, 3.995, 7.842], [5.993, 6.077, 9.345], [3.979, 6.009, 10.717], [0.017, 0.0, 12.142], [1.998, 0.0, 13.545], [1.998, 1.981, 14.948], [0.016, 1.981, 16.374], [0.0, 3.995, 12.12], [1.998, 3.995, 13.545], [1.998, 6.009, 14.948], [0.016, 6.009, 16.374], [3.978, 0.0, 12.142], [5.993, 0.0, 13.545], [5.993, 1.997, 14.97], [3.979, 1.981, 16.374], [3.995, 3.995, 12.12], [5.993, 3.995, 13.545], [5.993, 5.993, 14.97], [3.979, 6.009, 16.374], [0.027, 0.006, 17.837], [1.979, 0.009, 19.187], [2.021, 1.966, 20.601], [0.004, 1.994, 22.001], [7.99, 0.005, 23.414], [2.007, 0.009, 24.807], [2.022, 1.993, 26.237], [0.005, 1.966, 27.636], [0.0, 3.99, 17.816], [2.006, 3.987, 19.209], [1.997, 6.024, 20.572], [0.004, 5.997, 22.002], [0.004, 3.99, 23.409], [2.002, 3.986, 24.813], [1.999, 5.996, 26.206], [0.006, 6.024, 27.636], [3.968, 0.027, 17.81], [6.013, 0.009, 19.186], [5.969, 1.992, 20.625], [3.99, 1.989, 21.994], [3.995, 0.028, 23.383], [5.983, 0.009, 24.808], [5.97, 1.988, 26.243], [3.992, 1.992, 27.614], [3.994, 3.968, 17.786], [5.984, 3.986, 19.21], [5.992, 5.998, 20.595], [3.99, 6.002, 21.994], [3.99, 3.968, 23.377], [5.987, 3.986, 24.814], [5.993, 6.001, 26.213], [3.992, 5.998, 27.612], [0.027, 0.006, 29.034], [1.979, 0.009, 30.383], [2.021, 1.966, 31.798], [0.004, 1.994, 33.198], [0.0, 3.99, 29.013], [2.006, 3.987, 30.405], [1.997, 6.024, 31.768], [0.004, 5.997, 33.198], [3.968, 0.027, 29.006], [6.013, 0.009, 30.382], [5.969, 1.992, 31.822], [3.99, 1.989, 33.191], [3.994, 3.968, 28.982], [5.984, 3.986, 30.406], [5.992, 5.998, 31.792], [3.99, 6.002, 33.19]]}, "superlattice_after_relaxing": {"cell_A": [[7.99, 0.0, 0.0], [0.0, 7.99, 0.0], [0.0, 0.0, 33.904]], "symbols": ["Ge", "Ge", "Ge", "Ge", "Ge", "Ge", "Ge", "Ge", "Ge", "Ge", "Ge", "Ge", "Ge", "Ge", "Ge", "Ge", "Ge", "Ge", "Ge", "Ge", "Ge", "Ge", "Ge", "Ge", "Ge", "Ge", "Ge", "Ge", "Ge", "Sn", "Ge", "Ge", "Ge", "Ge", "Ge", "Ge", "Ge", "Ge", "Ge", "Ge", "Ge", "Ge", "Ge", "Ge", "Ge", "Ge", "Ge", "Ge", "Si", "Si", "Ge", "Ge", "Ge", "Ge", "Ge", "Ge", "Ge", "Ge", "Ge", "Ge", "Ge", "Ge", "Ge", "Ge", "Ge", "Ge", "Ge", "Si", "Ge", "Ge", "Ge", "Si", "Ge", "Ge", "Ge", "Ge", "Ge", "Ge", "Ge", "Ge", "Si", "Si", "Ge", "Ge", "Ge", "Ge", "Ge", "Ge", "Ge", "Ge", "Ge", "Si", "Ge", "Ge", "Ge", "Ge"], "positions_A": [[-0.011, -0.002, 0.717], [2.002, 0.004, 2.094], [1.998, 1.972, 3.527], [0.018, 1.979, 4.96], [-0.0, -0.002, 6.414], [1.997, -0.001, 7.84], [1.998, 1.998, 9.264], [0.019, 1.979, 10.721], [0.005, 3.997, 0.722], [2.005, 3.991, 2.135], [2.005, 6.018, 3.519], [0.018, 6.011, 4.948], [0.086, 3.998, 6.328], [1.997, 3.996, 7.829], [1.998, 5.992, 9.265], [0.019, 6.011, 10.72], [4.005, 0.029, 0.695], [5.987, 0.004, 2.14], [5.991, 2.0, 3.562], [3.976, 1.979, 4.962], [3.995, -0.0, 6.418], [5.992, 7.989, 7.851], [5.992, 1.911, 9.35], [3.976, 1.981, 10.726], [3.989, 3.967, 0.688], [5.984, 3.991, 2.127], [5.984, 5.99, 3.553], [3.976, 6.012, 4.962], [3.908, 3.995, 6.332], [5.993, 3.996, 7.84], [5.992, 6.079, 9.351], [3.976, 6.009, 10.725], [0.027, -0.0, 12.153], [1.996, -0.001, 13.587], [1.991, 2.003, 14.977], [0.002, 1.967, 16.405], [-0.001, 3.995, 12.12], [1.989, 3.996, 13.549], [1.989, 5.987, 14.982], [0.002, 6.022, 16.418], [3.968, -0.001, 12.158], [5.995, -0.001, 13.539], [6.0, 1.985, 14.97], [3.994, 1.994, 16.376], [3.997, 3.996, 12.135], [6.002, 3.996, 13.559], [6.003, 6.004, 14.975], [3.995, 5.996, 16.377], [0.027, 0.007, 17.811], [1.975, 0.005, 19.171], [2.021, 1.965, 20.585], [0.004, 1.993, 21.991], [7.99, 0.008, 23.413], [2.008, 0.011, 24.805], [2.023, 1.993, 26.239], [0.006, 1.966, 27.641], [-0.003, 3.987, 17.793], [2.002, 3.99, 19.193], [1.99, 6.025, 20.564], [0.004, 5.997, 22.004], [0.004, 3.987, 23.407], [2.004, 3.985, 24.812], [2.0, 5.997, 26.205], [0.007, 6.025, 27.64], [3.968, -0.001, 17.801], [6.017, 0.005, 19.172], [5.968, 1.991, 20.611], [3.99, 1.989, 21.983], [3.995, 0.029, 23.376], [5.982, 0.011, 24.806], [5.969, 1.989, 26.246], [3.991, 1.992, 27.618], [3.998, 3.996, 17.78], [5.988, 3.99, 19.199], [5.998, 5.999, 20.591], [3.989, 6.002, 21.983], [3.99, 3.967, 23.37], [5.986, 3.985, 24.812], [5.993, 6.002, 26.214], [3.992, 5.998, 27.616], [0.028, 0.006, 29.041], [1.98, 0.01, 30.394], [2.02, 1.964, 31.815], [0.001, 1.996, 33.218], [0.002, 3.99, 29.02], [2.007, 3.986, 30.418], [1.999, 6.026, 31.781], [0.0, 5.994, 33.204], [3.967, 0.029, 29.013], [6.013, 0.011, 30.391], [5.969, 1.994, 31.834], [3.993, 1.989, 33.208], [3.993, 3.967, 28.988], [5.983, 3.985, 30.412], [5.99, 5.996, 31.797], [3.993, 6.002, 33.206]]}, "run_times": ["r²SCAN+rVV10 relaxation of a strained layer in VASP, 2 runs (32 atoms): 2,131 to 2,855 s each on 16 vCPUs (AMD EPYC, Intel Xeon).", "r²SCAN and HSE06 levels of a strained layer in VASP, 2 runs (32 atoms): 2,875 to 4,254 s each on 16 vCPUs (AMD EPYC, Intel Xeon).", "r²SCAN levels of a strained layer, without and with spin–orbit coupling, in VASP, 2 runs (32 atoms): 918 to 1,205 s each on 16 vCPUs (AMD EPYC, Intel Xeon).", "r²SCAN relaxation of the superlattice in VASP (96 atoms): 940 s on 60 vCPUs (Intel Xeon)."]}